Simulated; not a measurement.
{"step": "Al(CH3CH(CH2)CH3)(iPr-amd)* → Al(iPr-amd)* + CH3CH(CH2)CH3*", "abbreviations": {"CH3CH(CH2)CH3": "isobutyl, C4H9", "iPr-amd": "N,N'-diisopropylacetamidinate, C8H17N2"}, "face": "θ-CuAl₂(001)", "about": "Part of a network of reactions for the thermal atomic layer deposition of CuAl2 on itself. The slab was cut from the crystal at rev-vdW-DF2's lattice (a = 6.044, c = 4.870 Å), and is 7.1 Å thick, with its lowest 55% of atoms held and Al outermost. In rev-vdW-DF2 it had the lowest surface energy of 29 endings of 9 low-index faces that aren't polar, each in its smallest cell, at chemical potentials midway between those of the film's equilibria with its two neighbouring solids. In rev-vdW-DF2's tests of this slab with Cl, CO and an adatom, a finer k-mesh than the energies' moved an energy of adsorption by up to 0.07 eV (5.8%), a wider cell (where the site was the same) by 0.02 eV (1.8%), and more held layers by 0.10 eV (8.0%), where the percentages are of those energies' mean size. The film is taken to be this form of the crystal, though it may grow in another, or be amorphous.", "method": "Plane-wave PAW DFT in our DFT code. rev-vdW-DF2 made the structures and vibrations, from starts that learned potentials proposed, and r²SCAN+rVV10, optB88-vdW and RPBE are single points on those structures. optB88-vdW is close kin to rev-vdW-DF2, so their agreement shows little, and RPBE has no dispersion, so it binds large fragments too weakly. A star marks what is adsorbed. Each fragment is alone in its cell on a clean face, where a film that grows is crowded and rough. Energies are electronic, with no zero-point energy unless they say so. The slab is Al80Cu30, with its lowest 60 atoms held, in a cell of 1.83 nm² by 27.5 Å, with a dipole correction. Its k-mesh is 2×2 shifted for structures and 3×3 for energies, which are extrapolated from a Gaussian smearing of 0.2 eV. Each energy had a search for lower electronic states. rev-vdW-DF2's also tested for a magnet, and the other methods have spin only where it found one. Wavenumbers are with the slab held still, so by the reduced mass the stretch of a bond to one of its atoms is too low, by up to about half where that atom is much the lighter. Reactants and products are each at their lowest found, and apart, from runs that aren't among those timed here. Atoms count as bonded within 1.22 times the sum of their covalent radii plus 0.1 Å, and hollows of different stacking aren't told apart.", "search": "The learned potential PET-MAD began 18 scans and 40 guesses with the bonds half made, and refined the lowest, which it also tried at 24 other places. Another learned potential climbed from 32 copies of the lowest tops. DFT tried 3 of the lowest paths, and a lower one may exist. Moves between sites and conformers are taken to be faster than the step. One calculator jumped between all these structures, which is the likely cause of any warning on its trajectory's energy.", "known_errors": ["Against 15 barriers of small molecules on Ru, Rh, Ir and NiAl, derived from measurements (three are those of functionals that match molecular beams, one of them RPBE), the mean absolute error was 0.41 eV (46% of the mean size) in rev-vdW-DF2, 0.50 (55%) in r²SCAN+rVV10, 0.35 (39%) in optB88-vdW and 0.16 (18%) in RPBE. On average rev-vdW-DF2 put the 7 from the gas 0.56 eV (77%) too low, the 5 splittings on the surface 0.29 eV (31%) too low and the 3 recombinations 0.28 eV (22%) too high. In rev-vdW-DF2, 29 differences between them of over 0.2 eV (0.87 on average) were 58% off, and 86% had the right sign. So rev-vdW-DF2 missed our pass mark (0.2 eV and 25%, with differences under 50% off and 85% right in sign). RPBE met it. Trends between faces are barely tested. No measured case had a halogen, a precursor or a large ligand, or was on Mo or a silicide.", "In all 26 whole reactions that were checked against tabulated enthalpies (of metal halides, carbonyls and RuO₄), all four methods put the way from the gaseous precursor to the film too far uphill, by a mean 1.6 to 1.9 eV a molecule (47% to 57% of the mean size). Their spread doesn't show this error, and how it's shared among the steps is unknown.", "A random 162 steps were searched again on PET-MAD alone, about three times as hard and from another seed. In rev-vdW-DF2 its top was over 0.1 eV lower (about 14% of a typical barrier) in 24, and that much higher in 11. Only 10 of the lower ones were converged saddles that lead to the products, and those were at most 0.5 eV lower.", "As a test of the program alone, VASP made r²SCAN+rVV10 single points on the same structures for 1099 steps of smaller fragments without spin. Its barriers differed from our DFT code's by a mean 0.004 eV (0.6% of their mean size), and by at most 0.03."], "outcome": "The top is a saddle that was converged on DFT's forces, with a negative curvature along its mode. DFT relaxations from its two sides gave the structures before and after it. Those could stop at 0.05 eV/Å, so either may be a shelf and no true minimum.", "top_above_the_reactants_eV": {"rev-vdW-DF2": 0.79, "r²SCAN+rVV10": 0.6, "optB88-vdW": 0.95, "RPBE": 0.91, "range": "0.35 eV, 43% of their mean size (0.35 eV without RPBE)"}, "reaction_energy_eV": {"rev-vdW-DF2": 0.33, "r²SCAN+rVV10": 0.21, "optB88-vdW": 0.47, "RPBE": 0.12, "range": "0.35 eV, 124% of their mean size (0.26 eV without RPBE)", "signs": "agree"}, "rates": {"about": "By transition-state theory, at kT/h over the highest in free energy of the top and the two sides, with no tunnelling, diffusion or count of equivalent paths. Where two fragments meet, a constant is per site, and is to be multiplied by both coverages. The adsorbate's atoms vibrate harmonically on a rigid slab, with imaginary modes and those under 50 cm⁻¹ raised to that, which understates the entropy of what is loosely bound.", "°C": [200, 300, 400], "forward": {"rev-vdW-DF2_zero_point_change_to_the_top_eV": -0.05, "rev-vdW-DF2_prefactor_over_the_top_at_300_°C_per_s": "5.4e+12", "log10_rate_constant_per_s": {"rev-vdW-DF2": [4.8, 6.2, 7.2], "r²SCAN+rVV10": [6.8, 7.9, 8.7], "optB88-vdW": [3.1, 4.8, 6.0], "RPBE": [3.5, 5.2, 6.3], "range": [3.7, 3.1, 2.7], "range_without_RPBE": [3.7, 3.1, 2.7]}}, "backward": {"rev-vdW-DF2_zero_point_change_to_the_top_eV": -0.01, "rev-vdW-DF2_prefactor_over_the_top_at_300_°C_per_s": "1.1e+12", "log10_rate_constant_per_s": {"rev-vdW-DF2": [7.3, 8.1, 8.7], "r²SCAN+rVV10": [8.0, 8.7, 9.2], "optB88-vdW": [7.0, 7.9, 8.5], "RPBE": [3.8, 5.2, 6.3], "range": [4.2, 3.5, 2.9], "range_without_RPBE": [1.0, 0.8, 0.7]}}}, "in_rev-vdW-DF2": {"apart": {"Al(CH3CH(CH2)CH3)(iPr-amd)*": "Al to 2 Al; C to 1 Al; N to 1 Al (×2)", "Al(iPr-amd)*": "Al to 4 Al and 1 Cu; C to 1 Al; N to 1 Al (×2)", "CH3CH(CH2)CH3*": "C to 1 Al"}, "along_the_path": {"before": {"eV_against_the_top_on_the_structures_mesh": -0.45, "parting_Al1–C2_Å": 2.01, "bonded": "Al to 3 Al and 1 Cu; C to 1 Al; N to 1 Al (×2)"}, "top": {"eV_against_the_top_on_the_structures_mesh": 0.0, "parting_Al1–C2_Å": 2.38, "bonded": "Al to 4 Al and 1 Cu; C to 1 Al (×2); N to 1 Al (×2)"}, "after": {"eV_against_the_top_on_the_structures_mesh": -0.04, "parting_Al1–C2_Å": 3.04, "bonded": "Al to 4 Al and 1 Cu; C to 1 Al (×2); N to 1 Al (×2)"}}, "at_the_top": {"bonds_to_the_slab_Å": {"Al1–Cu(s)": [2.54], "Al1–Al(s)": [2.67, 2.72, 2.78, 2.83], "C2–Al(s)": [2.18], "C19–Al(s)": [2.23], "N20–Al(s)": [1.91], "N31–Al(s)": [1.98]}, "own_bonds_Å": {"Al1–C2": 2.38, "C2–C5": 1.55, "C5–C7": 1.53, "C5–C11": 1.53, "C15–C19": 1.52, "Al1–N20": 2.07, "C19–N20": 1.52, "N20–C21": 1.5, "C21–C23": 1.53, "C21–C27": 1.53, "Al1–N31": 2.04, "C19–N31": 1.51, "N31–C32": 1.5, "C32–C34": 1.53, "C32–C38": 1.54}, "bader_charge_e": -1.71, "bader_charges_e": {"Al1": 1.57, "C2": -0.8, "C5": 0.07, "C7": 0.02, "C11": 0.02, "C15": 0.0, "C19": -0.05, "N20": -1.49, "C21": 0.33, "C23": 0.01, "C27": 0.01, "N31": -1.47, "C32": 0.32, "C34": 0.01, "C38": 0.01}, "work_function_eV": {"clean": 4.06, "with_it": 3.35}, "d_band_centre_of_the_bonded_atoms_when_clean_eV": -3.81, "largest_move_of_a_slab_atom_Å": 0.51, "wavenumbers_cm-1": "11 47 57 71 85 94 101 107 118 137 145 154 178 189 197 209 218 223 230 236 248 262 269 279 290 311 319 346 362 371 375 383 413 415 425 447 483 510 540 618 674 729 761 799 830 844 886 895 896 917 921 926 926 936 952 986 1024 1035 1063 1068 1096 1101 1111 1122 1124 1143 1148 1154 1161 1283 1296 1300 1301 1317 1337 1342 1343 1349 1354 1358 1365 1367 1380 1411 1414 1415 1418 1424 1427 1430 1436 1439 1442 1445 1450 1453 1459 2825 2829 2893 2894 2918 2920 2925 2926 2928 2933 2942 2957 2958 2982 2983 2988 2989 2991 2993 2994 2996 3001 3008 3019 3019 3025", "structure_Å": "Al1 0.00 0.00 1.66; C2 1.12 1.95 2.46; H3 0.28 1.73 3.14; H4 0.96 3.04 2.30; C5 2.44 1.69 3.22; H6 3.09 1.03 2.60; C7 3.22 2.99 3.45; H8 2.64 3.69 4.08; H9 3.43 3.51 2.49; H10 4.18 2.80 3.94; C11 2.21 0.98 4.55; H12 1.61 1.61 5.23; H13 1.66 0.03 4.40; H14 3.16 0.74 5.04; C15 -3.68 -1.04 2.73; H16 -3.49 -1.01 3.81; H17 -4.06 -2.04 2.48; H18 -4.51 -0.34 2.51; C19 -2.48 -0.71 1.84; N20 -1.26 -1.60 2.00; C21 -1.14 -2.44 3.24; H22 -1.58 -1.85 4.07; C23 -1.87 -3.78 3.16; H24 -1.84 -4.29 4.13; H25 -1.39 -4.43 2.41; H26 -2.93 -3.68 2.87; C27 0.32 -2.70 3.60; H28 0.37 -3.27 4.54; H29 0.81 -3.29 2.81; H30 0.90 -1.77 3.72; N31 -1.90 0.68 1.98; C32 -2.20 1.56 3.16; H33 -1.58 2.46 2.94; C34 -3.64 2.08 3.27; H35 -4.31 1.36 3.75; H36 -3.64 3.00 3.88; H37 -4.05 2.33 2.28; C38 -1.73 1.00 4.51; H39 -1.68 1.81 5.25; H40 -2.43 0.25 4.90; H41 -0.74 0.53 4.45; Cu(s) 0.00 0.03 -0.87; Al(s) -1.87 1.54 0.20; Al(s) 1.40 1.90 0.29; Al(s) -1.05 -2.09 0.17; Al(s) 1.98 -1.22 0.35; Al(s) -3.60 -0.88 -0.08"}}, "notes": ["Whatever has over nine atoms other than H is in a wider cell than the rest. Each energy is taken against its own cell's clean slab."], "doubts": ["Some of these results are doubtful; see the notes after them."], "notes_on_the_results": {"doubts": ["On a rigid slab the saddle has no imaginary mode, so its lowest one is left out of the rates."]}, "run_times": ["a search for a fragment's poses with the learned potential PET-MAD (151 atoms): 1,376 s on 16 vCPUs (AMD EPYC).", "a search for a step's saddles with the learned potential PET-MAD (151 atoms): 2,080 s on 16 vCPUs (Intel Xeon).", "rev-vdW-DF2 search for a saddle and its ends in our DFT code, with the learned potential PET-MAD choosing the steps, 2 runs (151 atoms): 662 to 2,828 s each on 16 vCPUs (AMD EPYC).", "rev-vdW-DF2 relaxation of a slab in our DFT code (110 atoms): 31 s on 16 vCPUs (AMD EPYC).", "rev-vdW-DF2 single point on a slab in our DFT code, with a search for lower electronic states, 3 runs (110 to 151 atoms): 26 to 388 s each on 16 vCPUs (AMD EPYC, Intel Xeon).", "r²SCAN+rVV10 single point on a slab in our DFT code, with a search for lower electronic states, 2 runs (110 to 151 atoms): 165 to 382 s each on 16 vCPUs (AMD EPYC, Intel Xeon).", "optB88-vdW single point on a slab in our DFT code, with a search for lower electronic states, 2 runs (110 to 151 atoms): 61 to 111 s each on 16 vCPUs (AMD EPYC).", "RPBE single point on a slab in our DFT code, with a search for lower electronic states, 2 runs (110 to 151 atoms): 47 to 124 s each on 16 vCPUs (AMD EPYC, Intel Xeon).", "searches for saddles and their ends with a learned potential, and not DFT (151 atoms): 28 s on one shared H100.", "rev-vdW-DF2 force constants of an adsorbate by finite differences in our DFT code, 7 runs (151 atoms): 809 to 3,078 s each on 16 vCPUs (AMD EPYC, Intel Xeon)."]}